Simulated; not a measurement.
{"formula": "TiNb3Al4", "space_group": "Pmn2_1", "property": "electric field gradients and quadrupole couplings", "method": {"name": "r²SCAN", "program": "dft", "known_error": "In our tests on 74 crystals, 83 quadrupole couplings of various elements lay typically 10% from the measured ones, and within 25% four times in five, though small ones can be far off."}, "notes": ["The gradients are for atoms at rest. Vzz is the tensor's principal value of largest size. A coupling is the size of eQVzz/h, for the isotope's tabulated quadrupole moment Q (Stone, IAEA, INDC(NDS)-0833, 2021). A site's number counts its element's sites in the structure's order."], "caution": "Some of these results are doubtful; see the notes after them.", "structure": {"cell": {"a": 9.044, "b": 5.756, "c": 5.095}, "sites": [["Ti", "2a", 0, 0.1145, 0], ["Nb", "2a", 0, 0.6286, 0.0965], ["Nb", "4b", 0.2177, 0.1202, 0.3874], ["Al", "2a", 0, 0.3969, 0.5784], ["Al", "2a", 0, 0.8419, 0.5922], ["Al", "4b", 0.2437, 0.3791, 0.892]], "relaxed_in": "r²SCAN", "starting_structure": "a calculated one from the Alexandria database"}, "values": {"sites": {"Ti": {"Vzz_1e21_V_per_m2": 4.65, "asymmetry": 0.35, "isotope": "49Ti", "quadrupole_coupling_size_MHz": 27.8, "highest_NQR_line_MHz": 5.88}, "Nb1": {"Vzz_1e21_V_per_m2": 2.89, "asymmetry": 0.21, "isotope": "93Nb", "quadrupole_coupling_size_MHz": 22.4, "highest_NQR_line_MHz": 3.72}, "Nb2": {"Vzz_1e21_V_per_m2": -5.15, "asymmetry": 0.88, "isotope": "93Nb", "quadrupole_coupling_size_MHz": 39.8, "highest_NQR_line_MHz": 6.2}, "Al1": {"Vzz_1e21_V_per_m2": -1.21, "asymmetry": 0.21, "Vzz_axis": "towards a neighbouring Nb", "isotope": "27Al", "quadrupole_coupling_size_MHz": 4.3, "highest_NQR_line_MHz": 1.28}, "Al2": {"Vzz_1e21_V_per_m2": -1.54, "asymmetry": 0.16, "Vzz_axis": "at 84° to its shortest bond (to Al)", "isotope": "27Al", "quadrupole_coupling_size_MHz": 5.46, "highest_NQR_line_MHz": 1.63}, "Al3": {"Vzz_1e21_V_per_m2": 2.78, "asymmetry": 0.32, "Vzz_axis": "at 20° to its shortest bond (to Al)", "isotope": "27Al", "quadrupole_coupling_size_MHz": 9.84, "highest_NQR_line_MHz": 2.9}}}, "ground_state": {"method": "r²SCAN", "program": "dft", "energy_above_hull_meV_per_atom": 102, "magnetic_order": "none"}, "notes_on_the_results": {"notes": ["By Löwdin's projections, Al1's p orbital along the axis of Vzz holds 0.83 electrons, and the two across it 0.72 each on average; Al2's p orbital along the axis of Vzz holds 0.88 electrons, and the two across it 0.74 each on average; Al3's p orbital along the axis of Vzz holds 0.63 electrons, and the two across it 0.83 each on average. These counts move charge from anions to cations, so they compare only between sites with like neighbours, and to about 0.03 electron. In our tests such counts followed large changes of a gradient, but not always those of about 10%.", "At Ti, Nb1 and Nb2, a coarser mesh of k-points may change the gradient by up to a quarter, or by 0.04 × 10²¹ V/m² where it is small.", "Where the asymmetry is near 1, Vzz's sign and axis say little."]}, "run_times": {"this_property": ["r²SCAN single point with electric field gradients, 2 runs (16 atoms): 14 s (336 k-points) and 24 s (720 k-points) on 16 vCPUs (AMD EPYC).", "r²SCAN single point (16 atoms, 336 k-points): 19 s on 16 vCPUs (AMD EPYC).", "Together these used 15 vCPU-minutes."]}}